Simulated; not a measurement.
{"formula": "VCo3", "space_group": "P6_3/mmc", "property": "relaxed structure and ground state", "method": {"name": "optB88-vdW", "program": "VASP 6.6.1", "in_general": "The crystal is relaxed with density functional theory in VASP, a plane-wave PAW code, using optB88-vdW, a nonlocal van der Waals functional, with spin. DFT starts from a learned potential's guess (PET-MAD or PET-OMat) where that lies near the starting structure, and from the starting structure too where the guess goes far. A few collinear magnetic orders are tried wherever a moment survives, and the relaxation keeps the starting symmetry unless such an order lowers it. All this is at 0 K, for perfectly ordered crystals, without zero-point energy, spin–orbit coupling or a Hubbard U. VASP gives the energies, forces and stresses, and our own optimiser moves the atoms and the cell, with the stress corrected for the finite cutoff."}, "structure": {"cell": {"a": 4.963, "c": 12.093}, "sites": [["V", "2b", 0, 0, 0.25], ["V", "4f", "1/3", "2/3", 0.0892], ["Co", "6h", 0.5044, 0.0088, 0.25], ["Co", "12k", 0.1661, 0.3322, 0.5826]], "relaxed_in": "optB88-vdW", "starting_structure": "a calculated one from the Materials Project", "before_relaxation": {"space_group": "P6_3/mmc", "cell": {"a": 4.924, "c": 12.012}, "sites": [["V", "2b", 0, 0, 0.25], ["V", "4f", "1/3", "2/3", 0.089], ["Co", "6h", 0.5047, 0.0094, 0.25], ["Co", "12k", 0.1662, 0.3324, 0.5825]]}}, "values": {"volume_Å3_per_atom": 10.75, "density_g_per_cm3": 8.8, "formation_energy_eV_per_atom": -0.205, "band_gap_eV": 0.0, "magnetic_order": "none"}, "notes_on_the_results": {"notes": ["Relaxed VCo₃: space group P6_3/mmc, 24 atoms in the primitive cell, 10.75 Å³ per atom, 8.80 g/cm³", "Neighbours: V1 has 12 Co at 2.48 Å [anticuboctahedron]. V2 has 12 Co (3 at 2.44, 6 at 2.48 and 3 at 2.53 Å) [cuboctahedron]. Co1 has 8 Co (2 at 2.42, 4 at 2.47 and 2 at 2.55 Å) and 4 V (2 at 2.44 and 2 at 2.48 Å) [anticuboctahedron]. Co2 has 8 Co (2 at 2.45, 4 at 2.47 and 2 at 2.49 Å) and 4 V (3 at 2.48 and 1 at 2.53 Å) [cuboctahedron]. The shortest V–V distance is 3.46 Å.", "Formation energy: −0.205 eV per atom, from bcc V (space group Im-3m) and ferromagnetic hcp Co (space group P6_3/mmc).", "Magnetism: no moments. No lower state came from starting with parallel or opposed spins.", "Band gap (optB88-vdW): none, so it is a metal. The density of states at the Fermi level, averaged over about 0.1 eV, is 0.71 per eV per atom."]}, "run_times": {"this_calculation": ["VASP, optB88-vdW single point, 13 runs: from 5.7 min (24 atoms, 144 k-points, light settings) to 2.6 h (48 atoms, 72 k-points, spin-polarised, light settings) on 32 vCPUs, summing to 5.3 h.", "The learned potential PET-OMat, finite-difference Hessian to precondition DFT's relaxation (24 atoms): 9 s on 4 vCPUs (Intel Xeon).", "VASP, optB88-vdW relaxation (24 atoms, 108 k-points, 4 steps): 25 min on 32 vCPUs (Intel Xeon).", "VASP, optB88-vdW single point with band energies (24 atoms, 256 k-points, bands at 72 k-points): 32 min on 32 vCPUs (AMD EPYC).", "Together these used 200 vCPU-hours."]}}